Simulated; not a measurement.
{"formula": "BaAgAu2Ga", "space_group": "I-4m2", "property": "optical response and colour of a metal", "method": {"name": "r²SCAN", "program": "dft", "known_error": "In our tests on 21 metals, its reflectance near 633 nm missed the measured one by 4 percentage points in the median, but by 19 to 28 in copper, TiN and AuAl₂, and in an earlier test by 38 in VN."}, "notes": ["The spectrum is that of independent particles, without local fields or spin–orbit coupling. The free electrons' damping isn't calculated, but taken as 0.1 eV. The transitions between bands are smeared by 0.1 eV, and their lifetimes, which would smooth peaks and dips, are left out.", "A reflectance is a flat surface's at normal incidence, and the colour is that of its mirror reflection in daylight. They and ε are means over polarisations. The film is free-standing and has that mean ε, and the sunlight is AM1.5G. The sphere is far smaller than the wavelength, and a value for a range is a mean over photon energy. The dip is the lowest clear local minimum from 390 to 750 nm, and its place is only rough.", "r²SCAN puts the filled d bands of Ag and Au too high, so any transitions from them begin too low, in a true metal by some tenths of an eV.", "The lowest plasmon is taken as the first energy at which ε₁ rises through zero with an ε₂ under 2, or under 5 if that zero is sharp. The strongest peak of energy loss can lie far higher. Over 8 eV ε₁ often grazes zero, so the plasmon can be many eV wide, and another zero could have counted. Its energy hasn't been tested against measurement."], "structure": {"cell": {"a": 4.506, "c": 11.75}, "sites": [["Ba", "2a", 0, 0, 0], ["Ag", "2c", 0, 0.5, 0.25], ["Au", "4e", 0, 0, 0.3809], ["Ga", "2d", 0, 0.5, 0.75]], "relaxed_in": "r²SCAN", "starting_structure": "a calculated one from the Alexandria database"}, "values": {"unscreened_plasma_energy_of_free_electrons_eV": 4.92, "least_unscreened_plasma_energy_over_polarisations_eV": 3.9, "polarisation_of_plasmon_and_onset": "across c", "lowest_plasmon_eV": 9.45, "interband_onset_eV": null, "reflectance_percent": {"450 nm": 55, "550 nm": 64, "633 nm": 64, "650 nm": 66}, "permittivity_at_633_nm": {"ε1": -10, "ε2": 14}, "dip_in_reflectance": {"wavelength_nm": 460, "reflectance_percent": 52}, "interband_ε2": {"0.5 eV": 59, "0.75 eV": 39, "1 eV": 34, "1.25 eV": 25, "1.5 eV": 18, "2 eV": 13, "3 eV": 5.3, "5 eV": 5.0}, "plasmonic_quality_−ε1/ε2_at_633_nm": 0.73, "colour_CIELAB": {"L*": 83, "a*": -1, "b*": 7, "C*": 7}, "sunlight_absorbed_by_an_opaque_piece_percent": 34, "daylight_through_a_10_nm_film_percent": 35, "width_of_hyperbolic_range_eV": 0.0, "absorption_of_a_small_sphere_in_water_um2_per_um3": {"400 to 700 nm": 28, "700 to 1350 nm": 5.5}, "mean_interband_ε2_from_800_to_2500_nm": 33}, "ground_state": {"method": "r²SCAN", "program": "dft", "energy_above_hull_meV_per_atom": 68, "magnetic_order": "none"}, "notes_on_the_results": {"notes": ["The free electrons' plasma energy is 4.92 eV (5.4 across c and 3.9 along c). The plasmon is given for light polarised across c, where the crystal conducts best. That polarisation's ε₁ first rises through zero at 4.39 eV, but with an ε₂ of 4.3 that is too damped to count as a plasmon. With such a loss a zero counts only if its width is under a fifth of its energy, and this one's width is 2.38 eV. The lowest zero that is sharp, or has little loss, is the plasmon at 9.45 eV. By axis, the lowest plasmons are: none under 8 eV (a zero at 4.39 eV is too damped) across c and 3.33 eV along c.", "Up to 8 eV, the mean ε₂ of the transitions between bands has local peaks of 62 at 0.4 eV and 5.8 at 3.8 eV. For light polarised across c, the ε₂ of the transitions between bands is already over 1 at 0.3 eV, the lowest energy that is looked at, so no onset is given. A clear window, in which it stays under 1 just above the plasmon, is looked for only where the plasmon lies under 5 eV.", "At 633 nm, by axis, ε is −6.9 + 12i across c and −16 + 17i along c. Depending on the polarisation, it reflects 60% across c and 73% along c, a contrast of 13 points.", "Between 0.5 and 5 eV, a small sphere of it in water absorbs with its most prominent peak at 3.15 eV, where its cross-section for each volume is 74 μm² per μm³ and ε is −2.4 + 3.5i for the polarisation that absorbs most. The sphere's plasmon needs ε₁ near −3.5 and a small ε₂.", "From 4.39 eV to 5.14 eV, ε₁ is negative for one polarisation and positive for another, and that is the widest of several such stretches. But to count as hyperbolic it has to be larger in size than ε₂ in both, and no such range is 0.05 eV wide. Within that stretch it comes nearest at 4.94 eV, where ε is 0.23 + 4.7i across c and −1.8 + 5.6i along c."]}, "run_times": {"this_property": ["r²SCAN single point with independent-particle optics (5 atoms, 512 k-points, 81 bands, k·p interpolation between the k-points): 54 s on 4 vCPUs (AMD EPYC)."]}}